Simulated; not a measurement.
{"formula": "CuMg2AlSe4", "space_group": "I-42m", "property": "Raman spectrum", "method": {"name": "harmonic modes at Γ, from force constants, Born charges and Raman tensors by perturbation theory in r²SCAN, with Placzek's formula for a powder's areas at 532 nm and 300 K, off resonance", "program": "The DFT code, with our own scripts for the modes, their symmetries and their areas", "known_error": "In our tests on 40 insulators, half of 110 measured Raman lines were met within 1.4%, and nine in ten within 7%; the line of largest area was the one that is measured strongest in 8 of 10 crystals (whose spectra we took from memory), and no efficiency was set against a measured one."}, "notes": ["Strongest means of largest area. Widths aren't calculated, and a narrow line may stand taller.", "Only a few kinds of bond are examined in naming a mode's motion, so it may also stretch others.", "Copper's filled 3d levels lie too high in r²SCAN, which often makes the gap far too narrow, so the electrons' response may be several times too large.", "Stability away from Γ wasn't calculated.", "The remaining notes are on the crystal's structure and ground state.", "r²SCAN puts Cu's and Ag's filled d levels too high, so such a compound's gap is typically 0.6 to 1.1 eV too narrow, and can close."], "caution": "Some of these results are doubtful; see the notes after them.", "values": {"lines_allowed_by_symmetry": 14, "strongest_line_cm-1": 167, "strongest_line_percent_of_area": 48, "strongest_line_efficiency_1e-9_per_cm_per_sr": 680, "total_efficiency_1e-9_per_cm_per_sr": 1400, "lines": [{"frequency_cm-1": 68, "symmetry": "E", "area_percent_of_strongest": "<1", "kinetic_energy_and_motion": "Se 50%, Cu 38%"}, {"frequency_cm-1": 82, "symmetry": "B2", "area_percent_of_strongest": 1, "kinetic_energy_and_motion": "Cu 62%, Se 28%"}, {"frequency_cm-1": 103, "symmetry": "B1", "area_percent_of_strongest": 1, "kinetic_energy_and_motion": "Se 71%, Mg 29%"}, {"frequency_cm-1": 118, "symmetry": "E", "area_percent_of_strongest": 3, "kinetic_energy_and_motion": "Se 74%"}, {"frequency_cm-1": 154, "symmetry": "E", "area_percent_of_strongest": 19, "kinetic_energy_and_motion": "Se 51%, Cu 45%; stretches Cu–Se"}, {"frequency_cm-1": 166, "symmetry": "B2", "area_percent_of_strongest": 55, "kinetic_energy_and_motion": "Se 73%, Cu 24%; stretches Cu–Se"}, {"frequency_cm-1": 167, "symmetry": "A1", "area_percent_of_strongest": 100, "kinetic_energy_and_motion": "Se 100%"}, {"frequency_cm-1": 200, "symmetry": "A1", "area_percent_of_strongest": 26, "kinetic_energy_and_motion": "Se 100%"}, {"frequency_cm-1": 278, "symmetry": "E", "area_percent_of_strongest": "<1", "kinetic_energy_and_motion": "Mg 73%, Se 26%"}, {"frequency_cm-1": 287, "symmetry": "E", "area_percent_of_strongest": "<1", "kinetic_energy_and_motion": "Mg 85%"}, {"frequency_cm-1": 289, "symmetry": "B1", "area_percent_of_strongest": "<1", "kinetic_energy_and_motion": "Mg 71%, Se 29%"}, {"frequency_cm-1": 299, "symmetry": "B2", "area_percent_of_strongest": "<1", "kinetic_energy_and_motion": "Mg 72%, Se 20%"}, {"frequency_cm-1": 348, "symmetry": "E", "area_percent_of_strongest": "<1", "kinetic_energy_and_motion": "Al 82%; stretches Al–Se"}, {"frequency_cm-1": 349, "symmetry": "B2", "area_percent_of_strongest": "<1", "kinetic_energy_and_motion": "Al 74%, Mg 16%; stretches Al–Se"}], "optical_modes_by_where_symmetry_allows_them": {"Raman": "2A1 + 2B1", "Raman and infrared": "4B2 + 6E", "neither Raman nor infrared": "A2"}, "mean_electronic_permittivity": 5.4}, "structure": {"cell": {"a": 5.767, "c": 11.493}, "sites": [["Cu", "2a", 0, 0, 0], ["Mg", "4d", 0, 0.5, 0.25], ["Al", "2b", 0, 0, 0.5], ["Se", "8i", 0.2457, 0.2457, 0.3844]], "relaxed_in": "r²SCAN", "starting_structure": "a calculated one from the Alexandria database"}, "ground_state": {"method": "r²SCAN", "program": "dft", "energy_above_hull_meV_per_atom": 18, "magnetic_order": "none"}, "notes_on_the_results": {"notes": ["A spectrum might not resolve the strongest and the line at 166.0 cm⁻¹. As one line, they would have an efficiency of 1056 × 10⁻⁹ per cm and steradian, but only vibrations that symmetry makes equal count as one line here.", "In the vibration at 167 cm⁻¹, with the largest move of an atom taken as 0.1 Å, the first-order changes of length include +0.03 Å for Al–Se (2.40 Å long), −0.10 Å for Cu–Se (2.46 Å long) and +0.04 Å for Mg–Se (2.56 Å long).", "With a least direct gap of only 1.94 eV in r²SCAN, the Raman strengths are rough, and in our test a gap of 1.2 eV gave ZnO the wrong strongest line. They grow fast as a gap narrows, so any error in the gap shows in them, and a laser of 2.33 eV that is near the real gap, or above it, gives other strengths, by resonance.", "Polar modes are given at their transverse frequencies, with only the Raman area that is scattered within about 15 cm⁻¹ of those. Their longitudinal and oblique waves scatter at other frequencies, up to 379 cm⁻¹, and are left out of the lines, the total and the shares."]}, "run_times": {"this_property": ["r²SCAN DFPT Γ-point phonons, permittivity and Born charges with their ground state (8 atoms, 75 k-points, further k-points of its own for the field's response): 34 s on 16 vCPUs (AMD EPYC).", "r²SCAN DFPT Raman tensors and χ⁽²⁾ with their ground state (8 atoms, 4×4×4 k-mesh, 7×7×7 k-mesh for the density and further k-points of its own for the field's response): 86 s on 16 vCPUs (AMD EPYC).", "Together these used 32 vCPU-minutes."]}}